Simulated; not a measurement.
{"formula": "Y2MgSe4", "space_group": "Fd-3m", "property": "self-trapping of a carrier as a small polaron", "of": {"carrier": "hole"}, "method": {"name": "r²SCAN+rVV10 supercell at one k-point, searched from several distortions in PBEsol, with the carrier's self-interaction avoided by taking its energy from an orbital of the distorted, neutral cell and its forces from a run with a twentieth of it, and corrected for the cell's size", "program": "VASP 6.6.1, with our DFT code for the permittivities, and pydefect 0.10.1 for the correction", "known_error": "In 34 cases in oxides and halides, of which only three were free holes, it agreed with measurement on whether a carrier traps itself."}, "notes": ["A starting distortion around a single atom was calculated for Se, and for no other element.", "The remaining notes are on the crystal's structure and ground state.", "The gap in r²SCAN+rVV10 is typically 20 to 30% too narrow, by our tests."], "values": {"trapping_energy_eV": 0.0}, "structure": {"origin_choice": 2, "cell": {"a": 11.588}, "sites": [["Y", "16c", 0, 0, 0], ["Mg", "8b", 0.375, 0.375, 0.375], ["Se", "32e", 0.2459, 0.2459, 0.2459]], "relaxed_in": "r²SCAN+rVV10", "starting_structure": "a calculated one from the Materials Project"}, "ground_state": {"method": "r²SCAN+rVV10", "program": "our DFT code", "energy_above_hull_meV_per_atom": 7, "magnetic_order": "none"}, "notes_on_the_results": {"notes": ["The supercell has 56 atoms, and its images lie 11.6 Å apart. In that cell, at one mean-value k-point, away from Γ, VASP relaxed three starting distortions with PBEsol, and then with r²SCAN+rVV10 the lowest that stayed localised and the likeliest that didn't. In r²SCAN+rVV10, at that k-point, the undistorted cell's highest filled orbital is 88% on Se and 12% on Y, counting only what lies within spheres about the atoms.", "No self-trapped hole was found. Held on a pair of Se that were 4.10 Å apart, it costs 0.24 eV more than a free hole at the valence-band top, and is on the verge of spreading out. So the trapping energy is given as 0. A large polaron, wider than the cell, isn't ruled out."]}, "run_times": {"this_property": ["Our DFT code, r²SCAN single point, 2 runs (14 atoms): 11 s (3×3×3 k-mesh) and 12 s (5×5×5 k-mesh) on 4 vCPUs (AMD EPYC).", "Our DFT code, r²SCAN single point with band energies, 2 runs (14 atoms, 3×3×3 k-mesh): 8 s (bands at 2 k-points) and 14 s (bands at 22 k-points) on 4 vCPUs (AMD EPYC).", "Our DFT code, r²SCAN DFPT Γ-point phonons, permittivity and Born charges with their ground state (14 atoms, 4×4×4 k-mesh, further k-points of its own for the field's response): 64 s on 16 vCPUs (AMD EPYC).", "pydefect, finite-size charge corrections, 5 runs: 2 to 4 s each on 4 vCPUs (AMD EPYC), summing to 15 s."]}}